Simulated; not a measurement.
{"formula": "Ni3Sn4", "space_group": "C2/m", "property": "relaxed structure and ground state", "method": {"name": "r²SCAN0", "program": "dft", "in_general": "The crystal is relaxed with density functional theory in a plane-wave PAW code, using r²SCAN0, a hybrid of r²SCAN with a quarter of exact exchange, with spin. DFT starts from a learned potential's guess (PET-MAD or PET-OMat) where that lies near the starting structure, and from the starting structure too where the guess goes far. A few collinear magnetic orders are tried wherever a moment survives, and the relaxation keeps the starting symmetry unless such an order lowers it. All this is at 0 K, for perfectly ordered crystals, without zero-point energy, spin–orbit coupling, a Hubbard U or long-range dispersion forces. Here r²SCAN relaxes each crystal first and searches its magnetic orders. r²SCAN0 then relaxes it again on a coarser k-mesh, and its energy is corrected to the usual mesh by the change that r²SCAN shows between the two. In HSE06, where we tested it, that leaves an error of about 2 meV per atom in an insulator, and up to 20 in a metal. Where both functionals give a crystal no moments and a gap of over 0.15 eV, and r²SCAN shows that the coarser mesh displaces its structure, that is corrected in the same way.", "caveats": ["Elemental Ni's magnetic order and energy are in doubt, since its d orbitals have several states. In our tests in HSE06, a ferromagnet of lower symmetry lay 0.05 eV per atom below the cubic one that was compared."]}, "notes": ["r²SCAN0 began from r²SCAN's result, and ran on a coarser k-mesh. Its energy is corrected to the usual mesh by the change that r²SCAN shows between the two, which in a metal leaves it uncertain by 5 to 20 meV per atom.", "Elemental Ni's magnetic order and energy are in doubt, since its d orbitals have several states. In our tests in HSE06, a ferromagnet of lower symmetry lay 0.05 eV per atom below the cubic one that was compared."], "structure": {"cell": {"a": 12.086, "b": 3.985, "c": 5.185, "beta": 105.09}, "sites": [["Ni", "2a", 0, 0, 0], ["Ni", "4i", 0.2154, 0, 0.3352], ["Sn", "4i", 0.172, 0, 0.8118], ["Sn", "4i", 0.4264, 0, 0.6853]], "relaxed_in": "r²SCAN0", "starting_structure": "a measured one from the Crystallography Open Database", "before_relaxation": {"space_group": "C2/m", "cell": {"a": 12.214, "b": 4.06, "c": 5.219, "beta": 105}, "sites": [["Ni", "2a", 0, 0, 0], ["Ni", "4i", 0.2147, 0, 0.3369], ["Sn", "4i", 0.1718, 0, 0.8123], ["Sn", "4i", 0.4286, 0, 0.6864]]}}, "values": {"volume_Å3_per_atom": 17.22, "density_g_per_cm3": 8.97, "formation_energy_eV_per_atom": -0.138, "band_gap_eV": 0.0, "magnetic_order": "none"}, "measured": ["Measured at an unlisted temperature: a = 12.214 Å, b = 4.060 Å, c = 5.219 Å and β = 105.00° (Jeitschko and Jaberg, Acta Crystallographica B 38, 598, 1982; COD 2106093). The relaxed volume is 3.5% smaller. In the measured cell, the relaxed fractional coordinates put every atom within 0.03 Å of its measured place."], "notes_on_the_results": {"notes": ["Relaxed Ni₃Sn₄: space group C2/m, 7 atoms in the primitive cell, 17.22 Å³ per atom, 8.97 g/cm³", "Neighbours: Ni1 has 6 Sn (2 at 2.52 and 4 at 2.58 Å) and 2 Ni at 2.73 Å. Ni2 has 7 Sn at 2.61 to 2.72 Å and 3 Ni (2 at 2.62 and 1 at 2.73 Å). Sn1 has 5 Ni (1 at 2.52, 3 at 2.63 and 1 at 2.66 Å) and 5 Sn (2 at 3.07, 2 at 3.23 and 1 at 3.31 Å). Sn2 has 5 Ni (2 at 2.58, 2 at 2.61 and 1 at 2.72 Å) and 5 Sn at 2.94 to 3.31 Å.", "Formation energy: −0.138 eV per atom, from fcc Ni (space group Fm-3m, antiferromagnetic in the lowest state that our search found in r²SCAN0, unlike the real metal) and grey Sn (space group Fd-3m).", "Magnetism: no moments. No lower state with moments came from a search in r²SCAN, or from a start with high spins in r²SCAN0.", "r²SCAN had relaxed the crystal to 17.74 Å³ per atom.", "Band gap (r²SCAN0): none, so it is a metal."]}, "run_times": {"this_calculation": ["r²SCAN single point, 5 runs (7 atoms): from 6 s (100 k-points) to 36 s (280 k-points, spin-polarised, light settings) on 4 vCPUs (Intel Xeon), summing to 2.0 min.", "r²SCAN single point, 2 runs (7 atoms): 6 s (768 k-points) and 6 s (800 k-points) on 16 vCPUs (AMD EPYC).", "r²SCAN relaxation (7 atoms, 315 k-points, 5 steps): 7 s on 16 vCPUs (AMD EPYC).", "r²SCAN0 single point, 3 runs (7 atoms, 100 k-points): from 52 s to 2.9 min (spin-polarised) on 16 vCPUs (AMD EPYC), summing to 6.3 min.", "r²SCAN0 relaxation (7 atoms, 100 k-points, 5 steps): 4.2 min on 16 vCPUs (Intel Xeon).", "Together these used 3.0 vCPU-hours."]}}